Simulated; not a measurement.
{"formula": "CrSbSe3", "space_group": "P2_1/m", "property": "phonon spectrum", "method": {"name": "harmonic phonons by finite displacements in r²SCAN+rVV10", "program": "The DFT code for the forces and phonopy 4.13 for the interpolation, with our own scripts for the force constants and sums", "known_error": "In our tests of r²SCAN on magnetic insulators, mostly with a U, the highest optical frequency at Γ, without any longitudinal shift, was typically 1% from the measured one and at worst 35% (17 crystals), and the entropy, which lacks the spins' part, up to 22% too low (4)."}, "notes": ["The force constants are from frozen waves at 8 distinct wavevectors, on a superlattice that is at least 7 Å across. The softest waves were calculated again with more k-points.", "The band gap in r²SCAN+rVV10 is too small for Born charges, so the LO–TO splitting is left out near Γ, and the top of each band of modes may be too low. So may the highest frequency, and any gap between the bands may be too wide or not be real.", "The sums over the modes are given whether or not the crystal survives to each temperature, and leave out anharmonicity, thermal expansion and the spins' part.", "An instability between the calculated wavevectors could be missed, as could a weak one to a uniform strain.", "The Debye temperature is that of a Debye spectrum with the same mean frequency, and can lie far from the usual one, which rests on the sound waves.", "Wavevectors q are in the reciprocal axes of the conventional cell.", "The values leave out spin–orbit coupling.", "The remaining notes are on the crystal's structure and ground state.", "r²SCAN+rVV10 can choose the wrong magnetic order, or give one to a crystal that really has none."], "caution": "Some of these results are doubtful; see the notes after them.", "values": {"has_imaginary_modes": false, "highest_frequency_cm-1": 265, "optical_frequencies_at_gamma_cm-1": [55, 64, 70, 78, 84, 90, 92, 105, 111, 126, 127, 144, 147, 158, 158, 162, 173, 185, 200, 209, 209, 226, 229, 230, 244, 261, 264], "frequencies_at_zone_boundary_cm-1": {"q = (0, 0, 1/2)": [14, 17, 33, 53, 62, 67, 79, 83, 90, 90, 107, 107, 128, 128, 144, 146, 156, 158, 163, 173, 186, 201, 207, 209, 226, 229, 229, 248, 264, 265], "q = (1/2, 0, 1/2)": [39, 47, 55, 57, 57, 70, 73, 83, 88, 96, 99, 107, 127, 128, 138, 151, 157, 160, 165, 172, 193, 199, 210, 218, 222, 227, 232, 246, 256, 257], "q = (1/2, 0, 0)": [44, 46, 52, 55, 63, 70, 79, 84, 86, 92, 97, 103, 128, 130, 138, 151, 157, 160, 165, 173, 191, 200, 212, 219, 222, 224, 232, 248, 256, 257], "q = (0, 1/2, 1/2)": [66, 66, 82, 82, 92, 92, 98, 98, 114, 114, 127, 127, 135, 135, 143, 143, 163, 163, 176, 176, 186, 186, 198, 198, 218, 218, 230, 230, 249, 249], "q = (0, 1/2, 0)": [66, 66, 81, 81, 92, 92, 98, 98, 115, 115, 128, 128, 134, 134, 144, 144, 163, 163, 175, 175, 186, 186, 197, 197, 218, 218, 231, 231, 248, 248], "q = (1/2, 1/2, 0)": [66, 66, 73, 73, 86, 86, 98, 98, 119, 119, 125, 125, 136, 136, 141, 141, 162, 162, 174, 174, 183, 183, 197, 197, 219, 219, 234, 234, 254, 254], "q = (1/2, 1/2, 1/2)": [67, 67, 72, 72, 86, 86, 99, 99, 119, 119, 127, 127, 135, 135, 141, 141, 162, 162, 174, 174, 182, 182, 197, 197, 218, 218, 233, 233, 255, 255]}, "dispersion_cm-1": {"(ζ, 0, 0)": {"ζ = 0": [0, 0, 0, 55, 64, 70, 78, 84, 90, 92, 105, 111, 126, 127, 144, 147, 158, 158, 162, 173, 185, 200, 209, 209, 226, 229, 230, 244, 261, 264], "ζ = 1/4*": [17, 29, 41, 56, 66, 74, 74, 83, 85, 88, 104, 113, 126, 127, 141, 147, 157, 160, 164, 173, 193, 199, 208, 214, 224, 227, 231, 246, 258, 260], "ζ = 1/2": [44, 46, 52, 55, 63, 70, 79, 84, 86, 92, 97, 103, 128, 130, 138, 151, 157, 160, 165, 173, 191, 200, 212, 219, 222, 224, 232, 248, 256, 257]}, "(0, ζ, 0)": {"ζ = 0": [0, 0, 0, 55, 64, 70, 78, 84, 90, 92, 105, 111, 126, 127, 144, 147, 158, 158, 162, 173, 185, 200, 209, 209, 226, 229, 230, 244, 261, 264], "ζ = 1/4*": [43, 48, 56, 73, 83, 92, 94, 98, 103, 104, 113, 122, 126, 133, 141, 149, 155, 167, 171, 172, 187, 193, 199, 199, 221, 230, 237, 240, 247, 247], "ζ = 1/2": [66, 66, 81, 81, 92, 92, 98, 98, 115, 115, 128, 128, 134, 134, 144, 144, 163, 163, 175, 175, 186, 186, 197, 197, 218, 218, 231, 231, 248, 248]}, "(0, 0, ζ)": {"ζ = 0": [0, 0, 0, 55, 64, 70, 78, 84, 90, 92, 105, 111, 126, 127, 144, 147, 158, 158, 162, 173, 185, 200, 209, 209, 226, 229, 230, 244, 261, 264], "ζ = 1/4*": [10, 12, 22, 54, 63, 69, 78, 84, 89, 91, 105, 110, 127, 128, 144, 147, 157, 158, 163, 173, 185, 200, 208, 209, 226, 229, 230, 246, 262, 264], "ζ = 1/2": [14, 17, 33, 53, 62, 67, 79, 83, 90, 90, 107, 107, 128, 128, 144, 146, 156, 158, 163, 173, 186, 201, 207, 209, 226, 229, 229, 248, 264, 265]}}, "density_of_states": {"bin_width_cm-1": 20, "percent_of_modes": [0, 2, 6, 9, 12, 8, 10, 9, 11, 10, 5, 9, 8, 0]}, "mean_frequency_cm-1": 148, "mean_frequency_by_element_cm-1": {"Cr": 209, "Sb": 116, "Se": 138}, "debye_temperature_of_the_mean_frequency_K": 284, "widest_gap_cm-1": 6, "branch_groups": [{"branches": 20, "range_cm-1": [0, 176], "kinetic_energy_percent": {"Se": 71, "Sb": 23}}, {"branches": 10, "range_cm-1": [182, 265], "kinetic_energy_percent": {"Cr": 49, "Se": 37, "Sb": 14}}], "zero_point_energy_meV_per_atom": 27.5, "vibrational_free_energy_meV_per_atom": {"50 K": 27, "100 K": 22, "200 K": 0, "298 K": -33, "600 K": -177, "1000 K": -428}, "vibrational_entropy_J_per_K_mol_atoms": {"50 K": 4.6, "100 K": 13.5, "200 K": 27.5, "298 K": 36.7, "600 K": 53.7, "1000 K": 66.4}, "isochoric_heat_capacity_J_per_K_mol_atoms": {"50 K": 8.6, "100 K": 17.1, "200 K": 22.4, "298 K": 23.8, "600 K": 24.6, "1000 K": 24.8}, "isochoric_specific_heat_at_298_K_J_per_g_K": 0.289, "mean_on_site_force_constant_N_per_m": {"Cr": 143, "Sb": 122, "Se": 101}, "rms_displacement_along_one_axis_at_298_K_Å": null, "rms_displacement_along_one_axis_at_0_K_Å": null, "rms_displacement_by_axis_at_298_K_Å": null}, "structure": {"cell": {"a": 6.75, "b": 3.789, "c": 9.477, "beta": 90.03}, "sites": [["Cr", "2e", 0.0733, 0.25, 0.3312], ["Sb", "2e", 0.4179, 0.25, 0.6987], ["Se", "2e", 0.0713, 0.25, 0.8242], ["Se", "2e", 0.3858, 0.25, 0.1601], ["Se", "2e", 0.7942, 0.25, 0.5121]], "relaxed_in": "r²SCAN+rVV10", "starting_structure": "a calculated one from the Alexandria database"}, "ground_state": {"method": "r²SCAN+rVV10", "program": "dft", "energy_above_hull_meV_per_atom": 46, "magnetic_order": "ferromagnetic", "kind_of_order_is_decided_in_this_method": false}, "notes_on_the_results": {"notes": ["With so small a gap the electrons are smeared by 0.15 eV, as a metal's are, which can put some of them across it.", "No mode is imaginary at the wavevectors that were calculated. Between them the interpolation dips to 8i cm⁻¹ in a few modes, which is probably its own error.", "The zone's boundary is listed only where a wave doubles the cell. The softest mode there has 58% of its kinetic energy on Se, 30% on Sb and 13% on Cr, and moves the atoms mostly along b.", "The displacements are unsettled and may be far off, and the sums at 50 to 200 K are less sure than the rest, since they rest on the longest waves, which the interpolation makes too soft.", "The forces are those of its calculated ferromagnetic order at 0 K.", "The dispersion's lines are in the reciprocal axes of the conventional cell, and run from Γ up to the wave that doubles the primitive cell. A point with * is interpolated, which is least sure for the lowest branches, and can make a real mode imaginary. On a superlattice under 10 Å across, a low mode with * can be off by half or more, as one was in our test of HfVGe. Here the interpolation may well make the lowest modes too soft. Without the LO–TO splitting, its longitudinal modes may be too low at ζ = 0, and any interpolated point is less sure.", "The remaining notes are on the crystal's structure and ground state.", "The crystal lies 46 meV per atom above another structure of this formula, one from the Materials Project in space group Pnma.", "The magnetic order is undecided, since the lowest states are too close to rank with confidence.", "The gap depends on the order: in r²SCAN+rVV10 and on the same k-points, another state, with opposed spins and no net moment, has a gap that is 0.22 eV wider.", "Calculated moments can open a gap as narrow as this crystal's in one that is really a metal, as r²SCAN's do in TaSe₂, though a real gap may also be wider."]}, "run_times": {"this_property": ["r²SCAN+rVV10 single point, 94 runs (spin-polarised): from 39 s (10 atoms, 288 k-points) to 15 min (20 atoms, 384 k-points) on 16 vCPUs, summing to 6.2 h.", "phonopy, phonon spectrum and thermal properties from given force constants (10 atoms): 2 s on 4 vCPUs (AMD EPYC).", "phonopy, phonon density of states from given force constants (10 atoms): 2 s on 4 vCPUs (AMD EPYC).", "phonopy, phonon dispersion from given force constants (10 atoms): 1 s on 4 vCPUs (AMD EPYC).", "Together these used 99 vCPU-hours."]}}